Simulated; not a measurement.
{"formula": "C10H10Na2O8S2", "space_group": "P2_1/c", "property": "point defect", "of": {"defect": "Cl on O's site", "site": ["O", "4e", 0.0922, 0.0752, 0.7979]}, "method": {"name": "HSE06 supercell at one k-point, with the atoms held where r²SCAN+rVV10 left them after a search in PBEsol, and corrected for its size", "program": "VASP 6.6.1, with our DFT code for the band gap and the permittivities, and pydefect 0.10.1 for the correction"}, "notes": ["Charges from +1 to −1 were calculated, in a supercell of 128 atoms whose images lie 11.0 Å apart. There, at one mean-value k-point, away from Γ, VASP relaxed twelve defect structures with PBEsol, and then, with r²SCAN+rVV10, the best at each charge that the defect held. A relaxation stops, often at its first step in the second functional, once it is predicted to gain under 4 meV more in the first or 8 meV in the second, and that gain is counted. One that runs out of steps may have up to 50 meV left. The size correction (after Kumagai and Oba) uses a static permittivity of 3.8 to 4.8 by axis. Of three sites it is on the one that is lowest at a charge of +1, by 0.54 and 0.73 eV in PBEsol. Its other charges were started only there, and on another site its levels may differ. Of the four sites that O has, only three were calculated.", "Only the nearest neighbours are listed, so longer bonds may be left out.", "The remaining notes are on the crystal's structure and ground state.", "The gap in r²SCAN+rVV10 is typically 20 to 30% too narrow, by our tests."], "caution": "Some of these results are doubtful; see the notes after them.", "structure": {"cell": {"a": 11.388, "b": 5.481, "c": 10.557, "beta": 97.23}, "sites": [["Na", "4e", 0.0874, 0.0976, 0.1599], ["H", "4e", 0.1227, 0.1456, 0.8806], ["H", "4e", 0.1336, 0.5798, 0.2943], ["H", "4e", 0.3156, 0.237, 0.8662], ["H", "4e", 0.3201, 0.5635, 0.6419], ["H", "4e", 0.4674, -0.0196, 0.7919], ["C", "4e", 0.3529, 0.6298, 0.0273], ["C", "4e", 0.3865, 0.6787, 0.6076], ["C", "4e", 0.4077, 0.2232, 0.3968], ["C", "4e", 0.4385, 0.0247, 0.4802], ["C", "4e", 0.4929, 0.1326, 0.8545], ["O", "4e", 0.0922, 0.0752, 0.7979], ["O", "4e", 0.1351, 0.7354, 0.5424], ["O", "4e", 0.1745, 0.1692, 0.5173], ["O", "4e", 0.1833, 0.6077, 0.8395], ["S", "4e", 0.1994, 0.5813, 0.9792]], "relaxed_in": "r²SCAN+rVV10", "starting_structure": "a measured one from the Crystallography Open Database"}, "values": {"host_band_gap_eV": 3.75, "stable_charges": [1, 0], "transition_levels": [{"charges": "+1/0", "above_valence_band_eV": null, "below_conduction_band_eV": null}]}, "ground_state": {"method": "r²SCAN+rVV10", "program": "our DFT code", "energy_above_hull_meV_per_atom": 147, "magnetic_order": "none"}, "notes_on_the_results": {"notes": ["VASP then ran HSE06 on two of the defect's structures and on the perfect cell, with the atoms held. Those are the states that were stable in r²SCAN or might become so, and the hybrid hasn't tested any other charge. The valence-band top is the perfect cell's highest level, moved by r²SCAN's step from its k-point to the true top, and the gap of 3.7 eV is HSE06's by our DFT code.", "A carrier is widely spread in the hybrid. In so small a cell its exchange with itself and the size correction then make its level too deep, so that isn't settled.", "As the Fermi level rises through the gap, the defect's charge goes from +1 to 0. (+1/0) isn't settled, and came out 3.37 eV above the valence-band top and 0.38 eV below the conduction-band bottom. No negative state was found to be stable in the gap.", "Counting from the valence-band top, the study from r²SCAN+rVV10's energies, in the same gap, has (+1/0) not settled.", "At a charge of +1, it has 2 H at 1.78 Å, where O had 2 H at 0.98 Å, and 2 H atoms have moved 0.7 to 1.0 Å away from the defect's site. At a charge of 0, with one unpaired electron, it has 2 H at 1.74 Å, where O had 2 H at 0.98 Å, and 2 H atoms have moved 0.7 to 0.9 Å away from the defect's site.", "At a charge of 0, HSE06 leaves a force of 2.0 eV/Å, net of any in the perfect cell, on an atom, so that state might gain up to some tenths of an eV by relaxing. At a charge of 0 a carrier has a wide orbital, which in so small a cell gains up to 0.10 eV too much by exchange with itself, so it may be bound that much less. At a charge of 0 the structure wasn't relaxed in the hybrid, and may spread the electron too far in so polar a crystal, so its level may be deeper.", "At a charge of −1 the extra electrons spread widely from each of the search's usual starting structures that settled in PBEsol, whose conduction band lies too low. So four distorted starting structures were relaxed again at a k-point where that band lies 0.10 eV higher. None gave a settled structure with those electrons localised in the gap. A DX centre isn't ruled out.", "HSE06 often makes so wide a gap too narrow, by a few tenths of an eV or, in the widest, by over 2 eV, so levels may lie further from one edge or both than is given, and one just inside the true gap may be missed.", "The remaining notes are on the crystal's structure and ground state.", "Its volume ends 5% smaller than in the measured structure from which it began."], "on_the_method": {"known_error": "Twenty donors' levels were 0.13 eV from measured ones on average, but the eight deeper than 0.1 eV were 0.3 off and the worst 1.2."}}, "run_times": {"this_property": ["Our DFT code, r²SCAN single point, 2 runs (64 atoms): 9 s (16 k-points) and 17 s (72 k-points) on 16 vCPUs (AMD EPYC).", "Our DFT code, r²SCAN single point with band energies, 3 runs (64 atoms): from 10 s (36 k-points, bands at 4 k-points) to 37 s (16 k-points, bands at 67 k-points) on 16 vCPUs (AMD EPYC), summing to 62 s.", "Our DFT code, HSE06 single point with band energies (64 atoms, 8 k-points, bands at 1 k-point): 1.8 min on 32 vCPUs (Intel Xeon).", "Our DFT code, r²SCAN DFPT Γ-point phonons, permittivity and Born charges with their ground state (64 atoms, 16 k-points, further k-points of its own for the field's response): 2.8 min on 16 vCPUs (AMD EPYC).", "pydefect, finite-size charge corrections, 20 runs: 2 to 4 s each on 4 vCPUs, summing to 58 s.", "Its runs, timed or not, include those on the perfect crystal, and the semilocal search for the defect's structures."]}}